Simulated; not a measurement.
{"formula": "KMgF3", "space_group": "Pm-3m", "property": "the optical frequencies, with the atoms that move in each", "method": {"name": "lattice dynamics at Γ, starting from the crystal as relaxed in HSE06+D3", "program": "our DFT code", "run_in": "HSE06+D3", "as_run": ["Our DFT code calculated the vibrations at Γ by perturbation theory in HSE06+D3, for the relaxed crystal."], "in_general": "The harmonic frequencies at the zone centre of the primitive cell are calculated in the ground state's own method and magnetic order, for a metal or an insulator. They leave out the longitudinal shift, anharmonicity and the rest of the zone, so they can't show that a crystal is stable. Against 15 or more crystals' measurements, r²SCAN's and HSE06's highest frequency was typically 2 or 3% off, more if soft. Our DFT code gives the force constants, or VASP the forces on displaced atoms, from which our own scripts take them. The scripts impose the crystal's symmetry and the acoustic sum rule, and find the modes."}, "notes": ["Our DFT code calculated the vibrations at Γ by perturbation theory in HSE06+D3, for the relaxed crystal."], "structure": {"cell": {"a": 3.959}, "sites": [["K", "1a", 0, 0, 0], ["Mg", "1b", 0.5, 0.5, 0.5], ["F", "3c", 0, 0.5, 0.5]], "relaxed_in": "HSE06+D3", "starting_structure": "a measured one from the Crystallography Open Database"}, "values": {"lowest_optical_vibration_at_Γ_in_cm⁻¹": 162, "highest_vibration_at_Γ_without_the_longitudinal_shift_in_cm⁻¹": 483}, "notes_on_the_results": {"notes": ["Optical vibrations at Γ in cm⁻¹, each with the element that has the largest share of its kinetic energy: 162 (×3, 67% K), 197 (×3, 100% F), 297 (×3, 56% F), 483 (×3, 70% F). In a polar crystal these are the transverse frequencies.", "Each element's frequency in cm⁻¹, if one of its atoms moved in every primitive cell, all in step, with the other atoms held, as a root mean square over sites and directions: K 134, Mg 331 and F 294. That leaves out the forces between an atom and its own copies, the nearest 4.0 Å away, so an atom that moved alone could be far faster. The root mean square of all the frequencies at Γ, with the three acoustic ones as zero, is 278 cm⁻¹."]}, "run_times": {"this_calculation": ["Our DFT code, HSE06+D3 DFPT Γ-point phonons with their ground state (5 atoms, 128 k-points): 94 s on 16 vCPUs (AMD EPYC)."]}}